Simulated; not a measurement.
{"formula": "Sr2ZrTiO6", "space_group": "P4mm", "property": "relaxed structure and formation energy", "method": {"name": "r²SCAN", "program": "dft", "known_error": "On oxides and halides in our tests, it missed measured formation enthalpies by 0.07 eV per atom and volumes by 1% on average. Its competing phases and elements may have used any of our builds. Put on one zero, their energies agreed within 0.13 meV per atom in nine of ten, but about one magnetic run in fifty ended in another state."}, "notes": ["A learned potential took the relaxation's first steps, and DFT finished it. No distortion of lower symmetry was looked for, except any that an order of spins or orbitals brings, so the crystal may be unstable against one.", "The hull is built from a list of measured and predicted phases of these elements, in the same method. Most of those were relaxed by a learned potential and then loosely by DFT, which in a few left the potential's cell as it was.", "In our tests the cohesive energies of 22 transition metals missed by 0.4 eV per atom on average, and a compound carries its elements' errors in proportion.", "A label such as Sr1 counts that element's sites, in the structure's order.", "The relaxed crystal is itself among the listed phases, one from the Materials Project.", "The gap in r²SCAN is typically 20 to 30% too narrow, by our tests."], "structure": {"cell": {"a": 4.024, "c": 8.149}, "sites": [["Sr", "1a", 0, 0, 0], ["Sr", "1a", 0, 0, 0.467], ["Zr", "1b", 0.5, 0.5, 0.7224], ["Ti", "1b", 0.5, 0.5, 0.2239], ["O", "1b", 0.5, 0.5, 0.4469], ["O", "1b", 0.5, 0.5, 0.9712], ["O", "2c", 0.5, 0, 0.2099], ["O", "2c", 0.5, 0, 0.6912]], "relaxed_in": "r²SCAN", "before_relaxation": {"source": "a calculated one from the Materials Project", "space_group": "P4mm", "cell": {"a": 4.058, "c": 8.283}, "sites": [["Sr", "1a", 0, 0, 0], ["Sr", "1a", 0, 0, 0.4636], ["Zr", "1b", 0.5, 0.5, 0.718], ["Ti", "1b", 0.5, 0.5, 0.22], ["O", "1b", 0.5, 0.5, 0.4394], ["O", "1b", 0.5, 0.5, 0.964], ["O", "2c", 0.5, 0, 0.2034], ["O", "2c", 0.5, 0, 0.6794]]}}, "values": {"formation_energy_eV_per_atom": -3.476, "energy_above_hull_meV_per_atom": 47, "cohesive_energy_eV_per_atom": 6.58, "band_gap_eV": 2.35, "gap_is_direct": false, "least_direct_gap_eV": 2.73, "density_g_per_cm3": 5.16, "volume_Å3_per_atom": 13.19, "magnetic_order": "none", "dimensions_of_bonding": 3, "is_polar": true, "nearest_neighbours_Å": {"Ti–O": 1.82, "Zr–O": 2.03, "Sr–O": 2.64}, "neighbours": {"Sr1": "12 O (4 at 2.64, 4 at 2.85 and 4 at 3.22 Å) [SrO₁₂ cuboctahedron]", "Sr2": "12 O (4 at 2.72, 4 at 2.85 and 4 at 2.90 Å) [SrO₁₂ cuboctahedron]", "Zr": "6 O (5 at 2.03 and 1 at 2.25 Å) [ZrO₆ octahedron, uneven bonds, angles 83 to 97°]", "Ti": "6 O (1 at 1.82, 4 at 2.02 and 1 at 2.06 Å) [TiO₆ octahedron, uneven bonds, angles 87 to 93°]", "O1": "1 Ti at 1.82 Å, 1 Zr at 2.25 Å (Ti–O–Zr 180°) and 4 Sr at 2.85 Å", "O2": "1 Zr at 2.03 Å, 1 Ti at 2.06 Å (Zr–O–Ti 180°) and 4 Sr at 2.85 Å", "O3": "2 Ti at 2.02 Å (174° apart) and 4 Sr (2 at 2.64 and 2 at 2.90 Å)", "O4": "2 Zr at 2.03 Å (166° apart) and 4 Sr (2 at 2.72 and 2 at 3.22 Å)"}, "shortest_distances_of_other_pairs_Å": {"Sr–Ti": 3.38, "Sr–Zr": 3.53, "Sr–Sr": 3.81}, "lowest_mixture_of_other_formulas": [{"formula": "SrTiO3", "space_group": "I4/mcm", "share_of_atoms": 0.5, "formation_energy_eV_per_atom": -3.454, "structure_is_from": "the Materials Project"}, {"formula": "SrZrO3", "space_group": "Pnma", "share_of_atoms": 0.5, "formation_energy_eV_per_atom": -3.592, "structure_is_from": "the Materials Project"}], "energy_above_that_mixture_meV_per_atom": 47}, "notes_on_the_results": {"notes": ["Through its 12 O, each Sr shares faces with 6 Sr, 4 Zr and 4 Ti, and corners with 12 Sr. Through its 6 O, Zr shares faces with 8 Sr, and corners with 4 Zr (Zr–O–Zr 166°) and 2 Ti. Through its 6 O, Ti shares faces with 8 Sr, and corners with 2 Zr and 4 Ti (Ti–O–Ti 174°).", "The formation energy is relative to fcc Sr (ferromagnetic in r²SCAN, unlike the real metal; the moments lower that metal by about 8 meV per Sr atom), ω-Zr (lower in r²SCAN than its usual form), ω-Ti (lower in r²SCAN than its usual form) and O₂ molecules.", "Another structure of this formula, one from the Materials Project in space group I4/m, lies 33 meV per atom below the crystal. That structure has a formation energy of −3.509 eV per atom and 12.9 Å³ per atom, and is listed with 10 atoms in its primitive cell. On its own mesh of k-points, that structure's gap is 3.1 eV in r²SCAN. The Materials Project or the COD lists a sample in that space group.", "No moments survive from a start with parallel spins.", "The band gap is indirect, from M to Γ. The least direct gap lies at Z."]}, "run_times": {"relaxation_and_ground_state": ["The learned potential PET-MAD, first guess at the structure, which DFT may not use (10 atoms): 10 s on 4 vCPUs (AMD EPYC).", "r²SCAN single point, 2 runs (10 atoms): 10 s (64 k-points, spin-polarised) and 12 s (294 k-points) on 4 vCPUs (Intel Xeon).", "r²SCAN relaxation (10 atoms, 64 k-points, 7 steps): 10 s on 4 vCPUs (Intel Xeon).", "r²SCAN single point with band energies, 2 runs (10 atoms, 64 k-points): 9 s (bands at 15 k-points) and 16 s (bands at 64 k-points) on 4 vCPUs (Intel Xeon).", "Together these used 4.5 vCPU-minutes."]}}